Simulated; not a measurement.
{"formula": "Rb2VCl6", "space_group": "Immm", "property": "refractive index and optical absorption", "method": {"name": "r²SCAN+U+rVV10 by independent particles, moved to HSE06's gap, without excitons, local fields, phonons or spin–orbit coupling", "program": "dft", "known_error": "We have no test on magnets, and in our tests on 54 other crystals with direct gaps over 1.2 eV, it missed the refractive index measured below the gap by 3% on average."}, "notes": ["HSE06 can hold up moments and open a false gap in a compound that is really a metal, as many with one d electron or a mixed valence are.", "The onsets share the error of HSE06's gap. In our tests on 44 magnetic insulators of 3d metals, HSE06 missed the measured gap, mostly an edge of absorption, by 0.7 eV on average, and was usually too wide.", "Coordinates of k are in the reciprocal axes of the conventional cell.", "The remaining notes are on the crystal's structure and ground state.", "In our tests on five chlorides and bromides, the gap in r²SCAN with a U was up to 1.5 eV too narrow.", "r²SCAN+U+rVV10 can choose the wrong magnetic order, or give one to a crystal that really has none.", "A U can give moments to a compound with one d electron that really has none, as it does the metal SrVO₃, and VO₂, whose ions really pair.", "With a U, an order of the d orbitals can distort a crystal far more than it really does."], "caution": "Some of these results are doubtful; see the notes after them.", "values": {"refractive_index_at_long_wavelengths": 1.9, "electronic_permittivity": 3.6, "refractive_index_at_589_nm": 2.0, "refractive_index_at_589_nm_by_polarisation": {"along a": 2.04, "along b": 2.0, "along c": 1.96}, "birefringence_at_long_wavelengths": 0.054, "birefringence_at_589_nm": 0.074, "abbe_number": null, "onset_of_direct_absorption_at_1_per_μm_eV": 2.7, "onset_above_band_gap_eV": 0.38, "onset_of_direct_absorption_at_10_per_μm_eV": 3.22, "direct_absorption_at_589_nm_per_μm": 0, "efficiency_of_an_ideal_solar_cell_0.5_μm_thick_by_direct_absorption_percent": 6.3}, "structure": {"cell": {"a": 6.854, "b": 6.891, "c": 9.958}, "sites": [["Rb", "4i", 0, 0, 0.2502], ["V", "2b", 0, 0.5, 0.5], ["Cl", "4j", 0.5, 0, 0.2346], ["Cl", "8n", 0.2629, 0.238, 0]], "relaxed_in": "r²SCAN+U+rVV10 (U = 1 eV on V)", "starting_structure": "a calculated one from the Materials Project"}, "ground_state": {"method": "r²SCAN+U+rVV10", "program": "dft", "energy_above_hull_meV_per_atom": 0, "magnetic_order": "ferromagnetic", "kind_of_order_is_decided_in_this_method": false}, "notes_on_the_results": {"notes": ["Every transition is moved up by 1.40 eV, which makes the least direct gap 2.33 eV, as in HSE06. That is also its band gap, to within 0.02 eV.", "The transition across r²SCAN+U+rVV10's least direct gap, at the zone-boundary point k = (0, 0, 1), is forbidden or nearly so: its Kane energy 2|p|²/m is under 0.01 eV. The first transition at that point whose mean Kane energy is 1 eV or more lies 1.81 eV higher.", "Direct absorption that is under 1 per μm, but can still matter in a thick piece, begins at the least direct gap of 2.33 eV.", "The polarisations' onsets lie close together: their spread, from where one reaches 1 per μm to where all do, is 0.04 eV.", "Up to 9 eV, the mean ε₂, smoothed by 0.1 eV, has 6 peaks, of which the lowest in energy and the most prominent are 0.56 at 2.8 eV, 2.7 at 4.2 eV, 3.4 at 5.9 eV and 2.6 at 7.5 eV.", "The mean index rises by 0.1320 from 656 to 486 nm, for an Abbe number of 7.6, which doesn't count, since the crystal absorbs at or near those wavelengths.", "Sunlight (AM1.5G) offers 8.6 mA/cm² above the band gap of 2.32 eV, of which a film 500 nm thick on a mirror, with no reflection at its front, absorbs 3.4. With only the radiative loss of a perfect absorber with that gap, a film's efficiency would be 6.3%. That is as uncertain as the absorption near the edge.", "The shift exceeds the gap that it corrects, so the strength of the absorption near the edge is uncertain. Where that absorption is strong, the index is uncertain too, even at long wavelengths. In a magnet one shift for all transitions is crude, and those within an ion's own shell, which colour many such crystals, are missing.", "The remaining notes are on the crystal's structure and ground state.", "The crystal's structure is within 0.1 Å of space group I4/mmm.", "The crystal's relaxation began in space group Fm-3m with 9 atoms in the primitive cell, and didn't keep that symmetry.", "The magnetic order is undecided, since the lowest states are too close to rank with confidence.", "The gap depends on the order: in r²SCAN+U+rVV10 and on the same k-points, another state, with opposed spins and no net moment, has a gap that is 0.26 eV wider."]}, "run_times": {"this_property": ["HSE06 single point with band energies (9 atoms, 3×3×3 k-mesh, bands at 6 k-points, spin-polarised): 11 s on 16 vCPUs (AMD EPYC).", "r²SCAN+U+rVV10 single point with independent-particle optics (9 atoms, 6×6×6 k-mesh, 85 bands, k·p interpolation between the k-points, spin-polarised): 38 s on 16 vCPUs (Intel Xeon).", "r²SCAN+U+rVV10 single point with independent-particle optics (9 atoms, 6×6×6 k-mesh, 1 k-point for the optics, 20 empty bands, spin-polarised): 15 s on 16 vCPUs (AMD EPYC).", "Together these used 17 vCPU-minutes."]}}